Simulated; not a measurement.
{"formula": "C15H10CdO6", "space_group": "P2/c", "property": "point defect", "of": {"defect": "C vacancy", "site": ["C", "4g", 0.2442, 0.3725, 0.1276]}, "method": {"name": "HSE06 supercell at one k-point, with the atoms held where r²SCAN+rVV10 left them after a search in PBEsol, and corrected for its size", "program": "VASP 6.6.1, with our DFT code for the band gap and the permittivities, and pydefect 0.10.1 for the correction"}, "notes": ["Only the nearest neighbours are listed, so longer bonds may be left out.", "The remaining notes are on the crystal's structure and ground state.", "The gap in r²SCAN+rVV10 is typically 20 to 30% too narrow, by our tests."], "caution": "Some of these results are doubtful; see the notes after them.", "values": {"host_band_gap_eV": 3.31, "stable_charges": [0], "transition_levels": []}, "structure": {"cell": {"a": 14.846, "b": 6.316, "c": 6.712, "beta": 102.76}, "sites": [["Cd", "2e", 0, 0.1551, 0.25], ["H", "4g", 0.0382, 0.3981, 0.8491], ["H", "4g", 0.1816, 0.4571, 0.1354], ["H", "4g", 0.3149, 0.1041, 0.4844], ["H", "4g", 0.3344, 0.3708, 0.7495], ["H", "4g", 0.4662, 0.0673, 0.0954], ["C", "2f", 0.5, 0.475, 0.25], ["C", "4g", 0.1487, 0.0574, 0.9842], ["C", "4g", 0.239, 0.1649, 0.0539], ["C", "4g", 0.2442, 0.3725, 0.1276], ["C", "4g", 0.3196, 0.0559, 0.0435], ["C", "4g", 0.3294, 0.4683, 0.1925], ["C", "4g", 0.4047, 0.1526, 0.1081], ["C", "4g", 0.4108, 0.3589, 0.1856], ["O", "2e", 0, 0.5066, 0.25], ["O", "2f", 0.5, 0.6692, 0.25], ["O", "4g", 0.0735, 0.1624, 0.9694], ["O", "4g", 0.147, 0.1349, 0.435]], "relaxed_in": "r²SCAN+rVV10", "starting_structure": "a measured one from the Crystallography Open Database"}, "ground_state": {"method": "r²SCAN+rVV10", "program": "our DFT code", "energy_above_hull_meV_per_atom": 177, "magnetic_order": "none"}, "notes_on_the_results": {"notes": ["Charges from +2 to −2 were calculated, in a supercell of 128 atoms whose images lie 9.2 Å apart. There, at one mean-value k-point, away from Γ, VASP relaxed eleven defect structures with PBEsol, and then, with r²SCAN+rVV10, the best at each charge that the defect held. A relaxation stops, often at its first step in the second functional, once it is predicted to gain under 4 meV more in the first or 8 meV in the second, and that gain is counted. One that runs out of steps may have up to 50 meV left. The size correction (after Kumagai and Oba) uses a static permittivity of 4.4 to 6.8 by axis. Of three sites it is on the one that is lowest at a charge of 0, by 0.18 and 2.54 eV in PBEsol. Its other charges were started only there, and on another site its levels may differ. Of the eight sites that C has, only three were calculated.", "VASP then ran HSE06 on two of the defect's structures and on the perfect cell, with the atoms held. Those are the states that were stable in r²SCAN or might become so, and the hybrid hasn't tested any other charge. The valence-band top is the perfect cell's highest level, moved by r²SCAN's step from its k-point to the true top, and the gap of 3.3 eV is HSE06's by our DFT code.", "The defect is neutral at every Fermi level, with no level found in the gap. No positive state was found to be stable in the gap (though the crossing (+1/0) lies only 0.10 eV inside the valence band). No negative state was found to be stable in the gap.", "Counting from the valence-band top, the study from r²SCAN+rVV10's energies, in the same gap, has (+1/0) at 0.03 eV.", "At a charge of 0, one H atom nearby moves 1.8 Å, into the empty site, and then has 1 C at 1.10 Å, while one other H atom moves 1.5 Å towards the site, and 3 atoms have between them formed 1 C–H bond of 1.10 Å and 1 C–C bond of 1.50 Å.", "HSE06 often makes so wide a gap too narrow, by a few tenths of an eV or, in the widest, by over 2 eV, so levels may lie further from one edge or both than is given, and one just inside the true gap may be missed.", "The remaining notes are on the crystal's structure and ground state.", "Its volume ends 7% smaller and its cell's c ends 6% shorter than in the measured structure from which it began. The calculation leaves out thermal and zero-point expansion."], "on_the_method": {"known_error": "This sort of defect wasn't checked systematically, but donors' levels deeper than 0.1 eV were 0.3 eV from measured ones on average, and anion vacancies' 0.5 eV."}}, "run_times": {"this_property": ["Our DFT code, r²SCAN single point, 2 runs (64 atoms): 11 s (18 k-points) and 22 s (72 k-points) on 16 vCPUs (AMD EPYC).", "Our DFT code, r²SCAN single point with band energies, 3 runs (64 atoms): from 14 s (18 k-points, bands at 22 k-points) to 28 s (18 k-points, bands at 56 k-points) on 16 vCPUs, summing to 63 s.", "Our DFT code, HSE06 single point with band energies (64 atoms, 18 k-points, bands at 2 k-points): 3.5 min on 32 vCPUs (Intel Xeon).", "Our DFT code, r²SCAN DFPT Γ-point phonons, permittivity and Born charges with their ground state (64 atoms, 32 k-points, further k-points of its own for the field's response): 5.3 min on 16 vCPUs (Intel Xeon).", "pydefect, finite-size charge corrections, 12 runs: 2 to 3 s each on 4 vCPUs, summing to 35 s.", "Its runs, timed or not, include those on the perfect crystal, and the semilocal search for the defect's structures."]}}